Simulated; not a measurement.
{"property": "capture of carriers at a defect's level", "host": "α-Al₂O₃", "formula": "Al2O3", "space_group": "R-3c", "defect": "N on a site of O next to Y on a site of Al", "symbol": "N_O–Y_Al", "level": "(+2/+1)", "method": "Every value is calculated by DFT, and not measured, in our plane-wave PAW DFT code. Each is under its method's name: the screened hybrid HSE06; DD-r²SCAN, which is r²SCAN with a share of 1/ε∞ = 0.322 of unscreened exact exchange; the middle-range hybrid HISS; or plain r²SCAN, whose gap is too narrow. The cell has 190 sites, on r²SCAN's lattice, with one mean-value k-point and smooth cutoffs centred on 510 eV (HSE06 and HISS) and 540 eV (DD-r²SCAN and r²SCAN). Each charge's start came from a search of many sites, shapes and spins in r²SCAN and HSE06, on an earlier build. HSE06 relaxed those starts. To find two states that a downhill path joins, one charge's structure is then given the other charge and relaxed. Each method relaxed both states at those spins, and followed each along the line through the minima, with closed shells kept unpolarised. Lower electronic states were searched for at both minima's structures, and not at the other points. The points take a looser SCF tolerance than the default, which moved a test's energy by under 0.2 meV. Where the carrier leaves its orbital on the defect, the difference of the two curves is extended as a straight line. Levels have Kumagai and Oba's correction (Phys. Rev. B 89, 195205), and count from that method's own band edges. The ions beyond the cell are added, as a second vibration that a point charge displaces, to the relaxation energies, Huang–Rhys factors, light, barriers and cross-sections. Cross-sections follow Alkauskas, Yan and Van de Walle (Phys. Rev. B 90, 075202), on each method's anharmonic curves. All take HSE06's electron–phonon coupling with the bands within 26 meV of the edge, uncorrected for the cell's charge, and a point charge's Sommerfeld factor at HSE06's harmonic mean mass. That analysis is by our own code. There is no spin–orbit coupling, dispersion term, vibrational entropy or narrowing of the gap by vibrations.", "lab_check": {"result": "This kind missed most of the marks that were set before it was compared with measurements. Only its levels passed. The figures are HSE06's, mostly for Si, Ge and GaN, and no gate oxide or silicon nitride was checked.", "levels": "Passed in HSE06 and DD-r²SCAN, and missed in the other two. 55 of 57 were found, and missed by 0.13 eV on average (10% of the gap), and by up to 0.67. DD-r²SCAN's missed by 0.13, HISS's by 0.18 and r²SCAN's by 0.28. Differences within a host missed by 0.14 eV, which is 90% of their mean size, though those over 0.2 eV had the right sign in 93% of pairs. The only three in oxides (Ga₂O₃ and ZnO) were all about 0.4 eV too shallow (34 to 71% of their depth). HSE06's gaps of GaN and AlN are 8% too narrow, and the other hybrids' 5 to 16% too wide. Oxides' gaps may be further off.", "relaxation_energies": "Missed. 20 were too large by 0.17 eV on average (53% of the measured mean), as an offset and not a factor, and the other hybrids' were larger still. In GaN about 0.07 eV of that comes from how the measured ones are defined. Changes within a host were good to 28%, and those over 0.1 eV had the right sign in 96% of pairs. Ten phonon energies were 37% too low, largely as they leave out the ions beyond the cell.", "light": "Missed. All 16 energies were too low, by 0.45 eV on average (17%; DD-r²SCAN's missed by 12% and HISS's by 11%) and by up to 1.3 in ZnO, though changes over 0.2 eV within a host all had the right sign. Ten widths in GaN were within 11% on average, but their order was unreliable.", "cross_sections": "Missed badly. 30 of 44 got a value. The 16 that release under three times their relaxation energy were off by a median factor of 10, and by up to 10⁵. The other 14 were off by a median factor of about 6,000, and by up to 10¹⁰ or more, nearly all too low, as were all 7 at attractive centres.", "barriers": "Missed. The cross-sections' own had a value for only 11, which missed by 0.02 eV on average, or as much as their size. Of the 16 classical barriers on the curves, 8 were under 0.1 eV, and the rest were 0.12 to 2.3 eV. So a high barrier or a small cross-section here doesn't show that the real capture is slow."}, "known_error": "A random sample, of 69 levels of 25 defects, was repeated in HSE06 in a cell about twice as large, at one k-point. In gaps over 2 eV the levels moved by 0.3% of the gap on average, the relaxation energies by 1.5% of their mean and the barriers by 5% of theirs. In narrower gaps those were 1.3%, 7% and 27%, the last mostly in a few cases. Cross-sections typically moved under twofold, but at worst by over 10⁵ (in Ge). By the later, fuller set of those repeats, about one in nine distances between the minima, and one in seven Huang–Rhys factors, moved by 10% or more. Searching 26 crossings in all coordinates changed their barriers by about 20% of their mean, and lowered 5 by over 0.1 eV. In a small cell, VASP's HSE06 repeated 172 sums of the two relaxation energies to 0.3% of their mean in the wider gaps, and to 0.5% in the narrower. In one more it ended in another electronic state, and was 55% higher. A barrier that rests on an extended curve is rough. Searching 61 defects again, with three times the random moves, found a lower state at 7 of their 183 stable charges (4%).", "definitions": "Q is the mass-weighted distance along the straight line from the higher charge's minimum (x = 0) to the lower's (x = 1). A charge's relaxation energy is its energy at the other's structure above its own minimum. Its phonon energy is from the cell's curvature along Q about that minimum, and its Huang–Rhys factor counts the phonons in its relaxation. A barrier on the curves is the least classical energy at which the two states meet, with the carrier at its band's edge. Tunnelling or a crossing off the line can make a real activation energy far lower, and a repulsive centre's field adds to it. Marcus's is (released − λ)²/4λ, for the mean relaxation energy λ, where the two are within twofold. A capture is inverted if it releases more than the final charge's relaxation energy. Light's energies are vertical ones, between the level and that band's edge. They're given where they lie in the gap and both charges keep the carrier on the defect, and don't show that it glows. A width is at half height, for a Gaussian. It takes one vibration along the line for all those in the cell, and so is narrower than they would give wherever soft and stiff ones both take part. A cross-section is for direct capture by many phonons alone, into one final structure, and is the coefficient over √(3kT/m), with the density-of-states mass. It leaves out capture through excited or hydrogen-like states, other vibrations, Auger capture and light, so a real one can be far larger. The carrier is taken to be in its band, though many oxides trap holes by themselves. A host's atom between the sites, with an empty site beside it, has sometimes just swung aside by about 1 Å, with its bonds whole. A small v is a vacancy.", "notes_with_values_in_HSE06_unless_they_name_another_method": ["Some of these results are doubtful; see the notes after them."], "band_gap_eV": {"HSE06": 8.11, "DD-r²SCAN": 10.15, "HISS": 9.45, "r²SCAN": 7.15}, "level_above_valence_band_eV": {"HSE06": 1.58, "DD-r²SCAN": 2.69, "HISS": 2.2, "r²SCAN": 0.83}, "distance_between_the_minima_u½Å": {"HSE06": 1.8, "DD-r²SCAN": 1.82, "HISS": 1.8, "r²SCAN": 1.85}, "longest_move_of_an_atom_Å": {"HSE06": 0.24, "DD-r²SCAN": 0.24, "HISS": 0.24, "r²SCAN": 0.25}, "part_of_each_relaxation_energy_from_ions_beyond_the_cell_eV": 0.39, "states": [{"charge": 2, "net_spin_μB": 1, "structure_in_HSE06": "One Y lies 0.38 Å from a 6-fold site of Al, with 7 O at 2.04 to 2.96 Å and 1 N at 2.22 Å. One N lies 0.85 Å from a 4-fold site of O, with 1 O at 1.40 Å, 2 Al at 1.98 to 2.00 Å and 1 Y at 2.22 Å. Those two atoms are 2.22 Å apart. Of the host's other atoms, these have drawn apart: O–Al from 1.97 to 2.67 Å.", "relaxation_energy_eV": {"HSE06": 1.5, "DD-r²SCAN": 1.65, "HISS": 1.65, "r²SCAN": 1.29}, "phonon_energy_meV": {"HSE06": 56, "DD-r²SCAN": 58, "HISS": 59, "r²SCAN": 52}, "Huang_Rhys_factor": {"HSE06": 23.0, "DD-r²SCAN": 25.0, "HISS": 25.0, "r²SCAN": 21.0}}, {"charge": 1, "net_spin_μB": 0, "structure_in_HSE06": "One Y lies 0.32 Å from a 6-fold site of Al, with 7 O at 2.06 to 3.02 Å and 1 N at 2.14 Å. One N lies 0.63 Å from a 4-fold site of O, with 1 O at 1.53 Å, 3 Al at 1.91 to 2.24 Å and 1 Y at 2.14 Å. Those two atoms are 2.14 Å apart. Of the host's other atoms, these have drawn apart: O–Al from 1.97 to 2.72 Å.", "relaxation_energy_eV": {"HSE06": 1.56, "DD-r²SCAN": 1.66, "HISS": 1.66, "r²SCAN": 1.51}, "phonon_energy_meV": {"HSE06": 54, "DD-r²SCAN": 56, "HISS": 57, "r²SCAN": 52}, "Huang_Rhys_factor": {"HSE06": 25.0, "DD-r²SCAN": 26.0, "HISS": 26.0, "r²SCAN": 25.0}}], "electron_capture": {"reaction": "N_O–Y_Al(+2) + e⁻ → N_O–Y_Al(+1)", "centre": "attractive", "energy_released_eV": {"HSE06": 6.54, "DD-r²SCAN": 7.46, "HISS": 7.24, "r²SCAN": 6.32}, "barrier_on_the_curves_eV": {"HSE06": "over 2.5", "DD-r²SCAN": "over 2.5", "HISS": "over 2.5", "r²SCAN": "over 2.5"}, "Marcus's_barrier_eV": {"HSE06": "over 2.5", "DD-r²SCAN": "over 2.5", "HISS": "over 2.5", "r²SCAN": "over 2.5"}, "emitted_light_eV": {"HSE06": 4.98, "DD-r²SCAN": 5.79, "HISS": 5.58, "r²SCAN": 4.82}, "its_width_at_0_K_eV": {"HSE06": 0.77, "DD-r²SCAN": 0.8, "HISS": 0.8, "r²SCAN": 0.76}, "absorbed_light_that_frees_the_carrier_eV": {"HSE06": 8.03, "DD-r²SCAN": 9.11, "HISS": 8.89}, "doubts_on_the_cross_section": "In HSE06 the capture releases over three times its relaxation energy, where one vibration gives far too little, and other routes usually take over. An attractive centre often captures much faster through its hydrogen-like states.", "direct_multiphonon_cross_section_at_300_K_cm²": {"HSE06": "under 1e-24", "DD-r²SCAN": "under 1e-24", "HISS": "under 1e-24", "r²SCAN": "under 1e-24"}, "in_HSE06": {"coupling_eV_per_u½Å": 0.013, "coupling_taken_at": "N_O–Y_Al(+1)", "Sommerfeld_factor_at_300_K": 20.0}}, "hole_capture": {"reaction": "N_O–Y_Al(+1) + h⁺ → N_O–Y_Al(+2)", "centre": "repulsive", "energy_released_eV": {"HSE06": 1.58, "DD-r²SCAN": 2.69, "HISS": 2.2, "r²SCAN": 0.83}, "barrier_on_the_curves_eV": {"HSE06": 0.0, "HISS": 0.05, "r²SCAN": 0.05}, "Marcus's_barrier_eV": {"HSE06": 0.0, "DD-r²SCAN": 0.16, "HISS": 0.05, "r²SCAN": 0.06}, "emitted_light_eV": {"HSE06": 0.08, "DD-r²SCAN": 1.04, "HISS": 0.56}, "its_width_at_0_K_eV": {"DD-r²SCAN": 0.77}, "absorbed_light_that_frees_the_carrier_eV": {"HSE06": 3.14, "DD-r²SCAN": 4.36, "HISS": 3.86, "r²SCAN": 2.34}, "direct_multiphonon_cross_section_at_300_K_cm²": {"HSE06": 5e-18, "DD-r²SCAN": 1.4e-19, "HISS": 1.7e-18, "r²SCAN": 1.3e-18}, "its_range_among_the_hybrids_in_decades": 1.6, "in_HSE06": {"coupling_eV_per_u½Å": 0.022, "coupling_taken_at": "N_O–Y_Al(+2)", "Sommerfeld_factor_at_300_K": 0.0013, "coefficient_at_300_K_cm³_per_s": 4e-11, "cross_section_cm²": {"150 K": 7.1e-19, "450 K": 1.1e-17}, "its_activation_energy_near_300_K_eV": 0.06}}, "agreement_between_methods": {"the_level_lies": {"in the gap's lower half": "HSE06, DD-r²SCAN, HISS and r²SCAN"}, "the_lower_barrier_on_the_curves_is": {"the hole's": "HSE06, DD-r²SCAN, HISS and r²SCAN"}, "the_electron's_capture_is": {"inverted": "HSE06, DD-r²SCAN, HISS and r²SCAN"}, "the_hole's_capture_is": {"inverted": "HSE06, DD-r²SCAN and HISS", "not inverted": "r²SCAN"}, "range_of_λ_among_the_hybrids_as_percent_of_its_mean": 8}, "atoms_in_HSE06": {"orbital_that_takes_the_carrier": "By Löwdin's projections at x = 0.5 and one k-point, which can make like atoms differ, it has 64% on N1 (mostly p), 7% on O7 (mostly p), 6% on Y1 (mostly d) and 6% on O1 (mostly p), and 0% on the half of the atoms that is furthest from the defect.", "bonds_and_near_distances_that_change_most_Å_from_+2_to_+1": ["Al3–N1 2.579 → 2.242", "O1–N1 1.396 → 1.531", "Al2–N1 1.997 → 1.907", "Al4–O7 1.884 → 1.800", "O9–Y1 3.116 → 3.198", "O8–Y1 2.857 → 2.939"], "columns": "atom | place at x = 0, in Å from the defect's middle | move to x = 1, in Å | moments at x = 0 and 1, in μB | Bader charges likewise", "nearest_atoms": ["Y1 | 0.64 -0.91 0.04 | -0.02 -0.03 -0.05 | 0.04 0.00 | 2.20 2.17", "N1 | -0.64 0.91 -0.04 | 0.14 -0.03 0.19 | 0.63 0.00 | -0.75 -1.31", "O1 | -0.99 1.60 -1.20 | 0.03 0.00 0.08 | 0.09 0.00 | -1.06 -1.19", "Al1 | 0.88 1.89 -0.86 | -0.02 -0.03 0.02 | 0.01 0.00 | 2.58 2.58", "Al2 | -1.97 0.46 1.37 | 0.06 0.01 -0.02 | 0.01 0.00 | 2.58 2.58", "O2 | 2.62 -1.04 0.52 | 0.00 0.01 0.00 | 0.01 0.00 | -1.64 -1.65", "O3 | -0.46 -2.58 0.53 | -0.02 -0.02 0.01 | 0.00 0.00 | -1.64 -1.65", "O4 | 1.41 -2.21 -1.68 | 0.01 -0.02 -0.03 | 0.00 0.00 | -1.66 -1.67", "O5 | -0.89 -1.00 -1.70 | 0.00 -0.04 -0.04 | 0.04 0.00 | -1.65 -1.67", "O6 | 1.41 0.40 -1.71 | 0.01 -0.01 -0.02 | 0.00 0.00 | -1.67 -1.68", "O7 | -0.07 3.09 0.53 | 0.01 0.13 0.00 | 0.07 0.00 | -1.68 -1.72", "Al3 | 0.65 1.97 1.93 | -0.09 -0.01 -0.12 | 0.01 0.00 | 2.58 2.58", "O8 | 1.43 0.41 2.45 | 0.00 0.02 0.01 | 0.00 0.00 | -1.71 -1.71", "O9 | 2.09 1.81 0.51 | 0.03 0.03 -0.02 | 0.00 0.00 | -1.73 -1.73", "Al4 | 0.65 4.63 1.36 | 0.01 0.02 0.01 | 0.01 0.00 | 2.59 2.59"]}, "curves_in_HSE06": {"columns": "x | Q in u½Å | the cell's energy in eV above its own minimum, of N_O–Y_Al(+2) | of N_O–Y_Al(+1). Brackets mark a point that the curve leaves out, as one charge's electrons are changing their state there or before it, and a dash one that wasn't obtained.", "points": ["-1.40 | -2.53 | 2.607 | 7.030", "-1.04 | -1.88 | 1.408 | 5.019", "-0.69 | -1.25 | 0.609 | 3.410", "-0.35 | -0.62 | 0.148 | 2.132", "0.00 | 0.00 | 0.000 | 1.166", "0.25 | 0.45 | 0.074 | 0.652", "0.50 | 0.90 | 0.290 | 0.289", "0.75 | 1.35 | 0.638 | 0.072", "1.00 | 1.80 | 1.101 | 0.000", "1.35 | 2.43 | 1.875 | 0.141", "1.72 | 3.10 | (2.550) | 0.606", "2.09 | 3.76 | – | 1.413", "2.46 | 4.43 | – | 2.622"]}, "host_crystal": {"primitive_cell_Å": ["-4.7596 0.0000 0.0000", "2.3798 -4.1219 0.0000", "-2.3798 1.3740 4.3321"], "supercell_matrix": [[-2, -3, -1], [0, 2, -1], [3, 0, -1]], "nearest_image_Å": 12.7, "means_over_directions_in_r²SCAN": {"optical_permittivity": 3.1, "static_permittivity": 10.1, "mean_longitudinal_optical_phonon_meV": 108}, "masses_of_one_band_and_valley_in_HSE06": {"electron": {"density_of_states": 0.38, "harmonic_mean": 0.38}, "hole": {"density_of_states": 2.1, "harmonic_mean": 0.9}}}, "notes_on_the_results": {"notes_with_values_in_HSE06_unless_they_name_another_method": ["N_O–Y_Al(+2) is never the lowest charge (a negative U), by at least 0.04 eV: +3 and +1 are equal at 1.13 eV from the valence band's edge.", "This N_O–Y_Al(+1) lies 0.49 eV above the lowest that was found at that charge, and so is metastable. The level between the two charges' lowest states is at 1.09 eV from the valence band's edge."]}, "run_times": ["HSE06 relaxation and search for lower electronic states in our DFT code, 4 runs (190 atoms): 19 to 32 s each on one H100.", "HSE06 in our DFT code: both charges' relaxations, the points of both curves, and the searches for lower electronic states (190 atoms): 218 s on one H100.", "HSE06 relaxation of the perfect supercell, and band edges in the primitive cell, in our DFT code (190 atoms): 22 s on one H200.", "HSE06 electron–phonon couplings with the band edges in our DFT code (190 atoms): 114 s on one H100.", "DD-r²SCAN in our DFT code: both charges' relaxations, the points of both curves, and the searches for lower electronic states (190 atoms): 202 s on one H100.", "DD-r²SCAN relaxation of the perfect supercell, and band edges in the primitive cell, in our DFT code (190 atoms): 14 s on one H200.", "HISS in our DFT code: both charges' relaxations, the points of both curves, and the searches for lower electronic states (190 atoms): 197 s on one H100.", "HISS relaxation of the perfect supercell, and band edges in the primitive cell, in our DFT code (190 atoms): 28 s on one H200.", "r²SCAN in our DFT code: both charges' relaxations, the points of both curves, and the searches for lower electronic states (190 atoms): 721 s on 32 vCPUs (AMD EPYC 9755).", "r²SCAN relaxation of the perfect supercell, and band edges in the primitive cell, in our DFT code (190 atoms): 12 s on 32 vCPUs (AMD EPYC)."]}